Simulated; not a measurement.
{"formula": "AuAsTe", "space_group": "Pca2_1", "property": "Mössbauer parameters", "of": {"nucleus": "197Au"}, "method": {"name": "r²SCAN+rVV10", "program": "our DFT code", "known_error": "Those of linear gold(I) were 11 to 38% too small, and those of square-planar gold(III) up to 1.9 mm/s off, most of all where the measured one is near zero."}, "notes": ["Spin–orbit coupling is left out, which can move the gradients at and beside Au and Te. In our tests it moved some heavy elements' by next to nothing, and Bi's in Bi₂Se₃ by over half.", "The line was fitted to shifts from −1.47 to +2.45 mm/s, so one outside that range may be further off.", "The remaining notes are on the crystal's structure and ground state.", "Without spin–orbit coupling, a narrow gap in r²SCAN+rVV10 of a compound of Sb, Te, Hg or Tl can be too wide as well as too narrow."], "structure": {"cell": {"a": 8.308, "b": 6.221, "c": 6.029}, "sites": [["Au", "4a", 0.0042, 0.2318, 0], ["As", "4a", 0.103, 0.1261, 0.3799], ["Te", "4a", 0.1007, 0.636, 0.0986]], "relaxed_in": "r²SCAN+rVV10", "starting_structure": "a calculated one from the Alexandria database"}, "values": {"sites": {"Au": {"isomer_shift_mm_per_s": null, "quadrupole_splitting_mm_per_s": 2.71, "Vzz_1e21_V_per_m2": 25.5, "asymmetry": 0.06, "Vzz_axis": "at 88° to its shortest bond (to As)"}}}, "ground_state": {"method": "r²SCAN+rVV10", "program": "our DFT code", "energy_above_hull_meV_per_atom": 33, "magnetic_order": "none"}, "repeats": [{"of": "a Mössbauer calculation", "report": ["Where the record gives no value, any figure that this repeat has for it isn't a value either.", "Mössbauer parameters of ¹⁹⁷Au, by VASP in r²SCAN+rVV10, for the crystal at rest and without moments. Every atom is held where it was in our DFT code's calculation of the quadrupole splitting.", "Au: quadrupole splitting +3.92 mm/s, from Vzz = +36.9 at 87° to its shortest bond (to As) and η = 0.01.", "The isomer shift isn't repeated, since VASP gives no density at a nucleus.", "Vzz is in 10²¹ V/m², and the splitting is for Q = +547 mb.", "Spin–orbit coupling is left out, which can move the gradients at and beside Au and Te.", "The number of sites follows from the structure, which the repeat holds, so it isn't checked.", "In our repeats of about 150 crystals, VASP's gradients of over 10²¹ V/m² at Os to Hg differed in size from those of our DFT code by a median 19%, and were the larger four times in five."]}], "notes_on_the_results": {"notes": ["The parameters are for atoms at rest. Velocities are for the γ ray of 77.3 keV. The splitting has the sign of eQVzz, for the ground level's tabulated quadrupole moment Q of +547 mb (Stone, IAEA, INDC(NDS)-0833, 2021).", "At Au the isomer shift comes out as +2.83 mm/s.", "By Löwdin's projections in our DFT code, Au's d orbitals hold 9.54 electrons, and dxy + dx²−y² − (dxz + dyz)/2 − dz² is −0.28, with z along the axis of Vzz. These counts move charge from anions to cations, so they compare only between sites with like neighbours, and to about 0.03 electron. A positive imbalance makes Vzz more positive, but uneven p orbitals, which aren't counted, often outweigh it.", "The isomer shift is against a source in Pt, from the density at the nucleus by a straight line that is fitted to the measured shifts of 12 sites. It misses those by nearly a fifth of their range, so the shift isn't given as a value."]}, "run_times": {"this_property": ["Our DFT code, r²SCAN+rVV10 single point with electric field gradients (12 atoms, 108 k-points): 76 s on 4 vCPUs (Intel Xeon).", "Our DFT code, r²SCAN+rVV10 single point (12 atoms, 108 k-points): 1.7 min on 4 vCPUs (AMD EPYC).", "Together these used 12 vCPU-minutes."]}}